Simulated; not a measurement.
{"formula": "Li8PbO6", "space_group": "R-3", "property": "point defect", "of": {"defect": "interstitial O"}, "method": {"name": "r²SCAN supercell at one k-point, searched from several starting structures in PBEsol, relaxed in VASP, given its energies by single points in our DFT code, corrected for its size, and set against HSE06's band edges", "program": "VASP 6.6.1 for the supercells' structures, with our DFT code for their energies, our DFT code for the band edges and the permittivity, and pydefect 0.10.1 for the correction", "known_error": "This sort of defect wasn't checked systematically, but donors' levels deeper than 0.1 eV were 0.4 eV from measured ones on average, and anion vacancies' 0.6 eV; formation energies were 0.5 eV off for Schottky and Frenkel pairs, nearly all in halides, and a like calculation of neutral oxygen vacancies was 0.8 eV off. All those tests but the oxygen vacancies' had VASP's energies for the supercells, and not our DFT code's. The cells weren't relaxed again in our DFT code, which would usually change the energies only slightly. A capture's relaxation and emission peak are more sensitive to that."}, "notes": ["Charges from +2 to −2 were calculated, in a supercell of 90 atoms whose images lie 9.9 Å apart. There, at one mean-value k-point, away from Γ, VASP relaxed 18 defect structures with PBEsol, and then, with r²SCAN, the best at each charge that the defect held. A relaxation stops, often at its first step in the second functional, once it is predicted to gain under 4 meV more in the first or 8 meV in the second, and that gain is counted. One that runs out of steps may have up to 50 meV left. The size correction (after Kumagai and Oba) uses a static permittivity of 11.9 to 12.2 by axis.", "O₂ is taken as no richer than at 1000 K and 1 bar, and all else is at 0 K.", "The remaining notes are on the crystal's structure and ground state.", "The gap in r²SCAN is typically 20 to 30% too narrow, by our tests."], "caution": "Some of these results are doubtful; see the notes after them.", "structure": {"cell": {"a": 5.521, "c": 15.626}, "sites": [["Li", "6c", 0, 0, 0.3491], ["Li", "18f", 0.0199, 0.3712, 0.8787], ["Pb", "3a", 0, 0, 0], ["O", "18f", 0.0083, 0.3559, 0.7507]], "relaxed_in": "r²SCAN", "starting_structure": "a measured one from the Crystallography Open Database"}, "values": {"host_band_gap_eV": 4.08, "stable_charges": [2, 1, 0, -2], "transition_levels": [{"charges": "+2/+1", "above_valence_band_eV": 0.48, "below_conduction_band_eV": 3.61}, {"charges": "+1/0", "above_valence_band_eV": 1.09, "below_conduction_band_eV": 2.99}, {"charges": "0/-2", "above_valence_band_eV": 3.19, "below_conduction_band_eV": 0.89}], "formation_energy_with_fermi_level_at_valence_band_top_eV": {"+2": 0.66, "+1": 1.13, "0": 2.23, "-1": 5.82, "-2": 8.61}, "formation_energy_with_fermi_level_in_mid_gap_eV": 2.23, "growth_for_these_energies": {"favours_the_defect": "most", "chemical_potentials_from_elements_at_0_K_eV": {"O": -1.1}, "in_equilibrium_with": ["O₂ gas at 1000 K and 1 bar"]}, "opposite_growth": {"chemical_potentials_from_elements_at_0_K_eV": {"O": -1.4}, "in_equilibrium_with": ["solid Li₂O from the Materials Project", "solid PbO from the Materials Project"], "adds_to_formation_energy_eV": 0.3}, "unpaired_electrons": {"+2": 2, "+1": 1, "0": 0, "-2": 0}, "capture_of_a_carrier": {"charge_before": -2, "captures": "hole", "zero_phonon_line_eV": 2.79, "relaxation_energy_eV": 1.15, "mean_phonon_energy_meV": 51, "huang_rhys_factor": 22.7, "classical_barrier_to_nonradiative_capture_eV": 0.59, "emission_peak_if_radiative_eV": 1.64, "emission_width_at_300_K_eV": 0.65}}, "ground_state": {"method": "r²SCAN", "program": "our DFT code", "energy_above_hull_meV_per_atom": 0, "magnetic_order": "none"}, "notes_on_the_results": {"notes": ["Aligned by the mean electrostatic potential, HSE06's valence-band top lies 0.76 eV below r²SCAN's, and its conduction-band bottom 0.23 eV above r²SCAN's, whose gap is 3.10 eV with the supercell's settings. These values leave out spin–orbit coupling, which widens the ground state's gap by 0.02 eV. Unless it is said below, a deep level stays put while those edges move, so its depth changes by that edge's shift.", "The formation energies and levels are from single points in our DFT code with r²SCAN, at the same k-point, on the structures that VASP relaxed: the perfect cell's and the defect's at charges of +2, +1, 0, −1 and −2. The elements' energies are our DFT code's too, as the chemical potentials are. The structures, the spins, the orbitals that decide which states count and the relaxation that follows a capture are VASP's. So are r²SCAN's own gap and band edges above, and the energy by which the perfect crystal traps a carrier, which therefore compares only roughly with the energies here.", "The level (0/−2) takes more than one electron at once (negative U), and there the charge −1 lies 0.40 eV higher.", "At a charge of −2, it has 6 Li at 1.84 to 1.94 Å and 1 Pb at 2.27 Å. At a charge of 0, it has 1 O at 1.52 Å and 1 Li at 1.84 Å. At a charge of +1, with one unpaired electron and 68% of the atoms' spin on two O, it has 1 O at 1.40 Å. At a charge of +2, with two unpaired electrons and 49% of the atoms' spin on two O, it has 1 O at 1.35 Å.", "From its element at 0 K, whatever else that would form, it costs 1.10 eV less.", "At a charge of −2 the defect can capture a hole from the valence-band top, which frees 2.79 eV. The atoms then move, by 3.1 amu^½ Å in mass-weighted distance, and give 1.15 eV to phonons, so the emission peaks at 1.64 eV. Of that relaxation, 0.42 eV is the correction for the cell's size, mostly for the ions' polarisation beyond it. The motion and its forces are only those within the cell. By the forces that set off that motion, the phonons' mean energy is 51 meV, and so the Huang–Rhys factor is 23. That makes the band 0.57 eV wide at half its height in the cold, and 0.65 eV at 300 K. The two states' parabolas cross 0.59 eV up, which is the classical barrier to capture without light. Any error in HSE06's gap passes into these energies. This capture is at the level (−1/−2), 2.79 eV above the valence-band top and 1.30 eV below the conduction-band bottom. That isn't among the levels above, since the state at a charge of −1 misses being stable by 0.40 eV where it comes nearest. In that state, with one unpaired electron and 88% of the atoms' spin on two O, it has 5 Li at 1.82 to 2.00 Å, 1 O at 2.19 Å and 1 Pb at 2.29 Å. Stiff modes rule the phonons' mean energy, so the Huang–Rhys factor is a lower bound. The hole is taken from its band's edge, though by this method it first traps itself in this crystal, by 0.64 eV, which would lower the zero-phonon line by as much. In our tests in GaN, this method's emission peaks were 0.15 to 0.9 eV too low.", "The level (+2/+1) lies inside r²SCAN's own valence band, and would leave the gap if it moved with that edge to HSE06's. By this method, the last hole at a charge of +2 is bound hardly more deeply, if at all, than one that traps itself in the perfect crystal, which gains 0.64 eV with its self-interaction avoided. So it may belong or pass to the host, and that charge may not be stable. Each charge's spin was chosen at a k-point that splits degenerate levels, and in PBEsol unless another came close there, so a higher one may be the true one. Only its likeliest places were calculated, so a lower one may have been missed. Only the nearest neighbours are listed, so longer bonds may be left out. In such a compound of Pb, HSE06's gap may be too wide as well as too narrow, and the levels' depths err with it. The edges' error also passes into the formation energies of charged states, and of those with a shallow or localised carrier."]}, "run_times": {"this_property": ["Our DFT code, r²SCAN single point (15 atoms, 4×4×4 k-mesh): 6 s on 4 vCPUs (AMD EPYC).", "Our DFT code, HSE06 single point with band energies (15 atoms, 50 k-points, bands at 2 k-points): 29 s on 16 vCPUs (AMD EPYC).", "Our DFT code, r²SCAN single point with band energies (15 atoms, 196 k-points, bands at 4 k-points): 7 s on 4 vCPUs (AMD EPYC).", "Our DFT code, r²SCAN DFPT Γ-point phonons, permittivity and Born charges with their ground state (15 atoms, 4×4×4 k-mesh, further k-points of its own for the field's response): 15 s on 16 vCPUs (AMD EPYC).", "pydefect, finite-size charge corrections, 19 runs: 2 to 3 s each on 4 vCPUs (Intel Xeon), summing to 40 s.", "Our DFT code, r²SCAN single point, 6 runs (1 k-point): from 17 s (90 atoms) to 41 s (91 atoms, spin-polarised, charged cell) on 4 vCPUs (Intel Xeon), summing to 2.8 min.", "Its runs, timed or not, include those on the perfect crystal, and any on an element, but not those behind its hull of competing phases."]}}